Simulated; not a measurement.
{"formula": "Sc6CoBi2", "space_group": "P-62m", "property": "orbital make-up of the electronic states", "method": {"name": "r²SCAN, with Löwdin's projections of the states", "program": "our DFT code", "known_error": "In our tests on 61 crystals, our DFT code and VASP agreed within 0.05 eV on a centre and 1 point on a share nine times in ten, but another choice of orbitals often changes a share by 10 to 60% of itself, and typically moves a centre by 0.1 eV, or by 0.3 for an early metal's d and 0.7 for a metal's p."}, "notes": ["Our DFT code projects the states on free atoms' orbitals, made orthogonal by Löwdin's method, and our own script averages over energy, so counts and shares are approximate.", "A shell's centre is the mean energy of the middle 80% of its filled states, over all its element's atoms, and its marks are the means around their 10% and 90% points. Its count includes its share of the bonds, so a formally empty shell has one too.", "Energies are from the Fermi level, and states are counted down to −12 eV, or −17 for Sc 3d, Bi 6s and Bi 6p. A shell may have gaps between its marks, so its centre is a mean and needn't be a level. Weight in a distant band can pull a mark far out, and the centre too.", "Densities of states are of both spins, and are converged to about 5%, except beside narrow peaks and in dips. Those at the Fermi level are averaged over about 0.1 eV, so beside a steep edge they take in its tail.", "The rest of the states lies in shells that aren't named, such as most elements' outer s, or in no orbital, as between the atoms. Most metals' empty p shells aren't projected on, so their neighbours' counts and shares take in part of that weight.", "The d shell of Sc is wide enough to take in part of the neighbours' states, so its weight in the filled states and at the Fermi level can be too high.", "These states are calculated without spin–orbit coupling, which would split Bi 6p.", "The remaining notes are on the crystal's structure and ground state.", "r²SCAN puts the magnetic metals Cr, Fe and Co too low in energy beside many of their compounds, so one that has been made can seem unstable, most of all where that element is among its competing phases.", "r²SCAN can give a metal moments that are too large, or that the real one lacks, and can choose the wrong order."], "values": {"filled_shells": {"Sc 3d": {"electrons_per_atom": 1.9, "centre_eV": -1.48, "lower_mark_eV": -3.8, "upper_mark_eV": -0.3}, "Co 3d": {"electrons_per_atom": 7.9, "centre_eV": -1.91, "lower_mark_eV": -2.5, "upper_mark_eV": -1.0}, "Bi 6s": {"electrons_per_atom": 1.7, "centre_eV": -11.58, "lower_mark_eV": -12.0, "upper_mark_eV": -9.7}, "Bi 6p": {"electrons_per_atom": 4.0, "centre_eV": -3.21, "lower_mark_eV": -4.7, "upper_mark_eV": -1.3}}, "states_at_the_fermi_level_per_eV_per_atom": 0.6, "mean_states_per_eV_per_atom_in_ranges_from_the_fermi_level": {"−1.5 to 0 eV": 0.95, "−0.3 to 0 eV": 0.57, "0 to 0.3 eV": 0.75, "0 to 1.5 eV": 1.05}, "shares_at_the_fermi_level_percent": {"Sc 3d": 80, "Co 3d": 5, "Bi 6p": 2, "the rest": 12}, "states_at_the_fermi_level_per_eV_per_atom_of_its_element": {"Sc 3d": 0.72, "Co 3d": 0.28, "Bi 6s": 0.007, "Bi 6p": 0.065}}, "structure": {"cell": {"a": 7.773, "c": 3.924}, "sites": [["Sc", "3f", 0.3861, 0, 0], ["Sc", "3g", 0.7692, 0, 0.5], ["Co", "1a", 0, 0, 0], ["Bi", "2d", "1/3", "2/3", 0.5]], "relaxed_in": "r²SCAN", "starting_structure": "a calculated one, made by putting other elements into a structure from the Materials Project or the Crystallography Open Database and relaxing it with the learned potential PET-OMat"}, "ground_state": {"method": "r²SCAN", "program": "our DFT code", "energy_above_hull_meV_per_atom": 8, "magnetic_order": "ferromagnetic"}, "notes_on_the_results": {"notes": ["Within 1.5 eV of the Fermi level the density of states, per eV and atom and averaged over about 0.1 eV, is highest (1.75) at −1.30 eV. It stays above half of that from −1.63 to −1.12 eV, which reaches beyond those 1.5 eV. Within 1.5 eV of the Fermi level it is lowest (0.54) at −0.25 eV."]}, "run_times": {"this_property": ["Our DFT code, r²SCAN single point with density of states (9 atoms, 324 k-points, 1,700-point k-mesh for the density of states, spin-polarised): 81 s on 16 vCPUs (AMD EPYC)."]}}